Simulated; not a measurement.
{"formula": "Mg2GaSn3", "space_group": "P4/mmm", "property": "electric field gradients and quadrupole couplings", "method": {"name": "r²SCAN", "program": "dft", "known_error": "In our tests on 74 crystals, 83 quadrupole couplings of various elements lay typically 10% from the measured ones, and within 25% four times in five, though small ones can be far off."}, "notes": ["The gradients are for atoms at rest. Vzz is the tensor's principal value of largest size. A coupling is the size of eQVzz/h, for the isotope's tabulated quadrupole moment Q (Stone, IAEA, INDC(NDS)-0833, 2021). A site's number counts its element's sites in the structure's order.", "Spin–orbit coupling is left out, which can move the gradients at and beside Sn. In our tests it moved some heavy elements' by next to nothing, and Bi's in Bi₂Se₃ by over half.", "The remaining notes are on the crystal's structure and ground state.", "r²SCAN puts grey tin, the reference for Sn, about 0.1 eV per atom too far below white tin, the metal (against the real difference in Mehl et al., arXiv:2010.07168). So a metal's formation energy can be about 0.1 eV too high for each Sn atom, as our fit to measured intermetallics also finds, with a wide scatter. That changes its energy above the hull only where elemental Sn is a competing phase."], "caution": "Some of these results are doubtful; see the notes after them.", "structure": {"cell": {"a": 3.822, "c": 9.612}, "sites": [["Mg", "2g", 0, 0, 0.3252], ["Ga", "1a", 0, 0, 0], ["Sn", "1d", 0.5, 0.5, 0.5], ["Sn", "2h", 0.5, 0.5, 0.1599]], "relaxed_in": "r²SCAN", "starting_structure": "a calculated one from the Alexandria database"}, "values": {"sites": {"Mg": {"Vzz_1e21_V_per_m2": -0.14, "asymmetry": 0.0, "isotope": "25Mg", "quadrupole_coupling_size_MHz": 0.673, "highest_NQR_line_MHz": 0.202}, "Ga": {"Vzz_1e21_V_per_m2": -1.79, "asymmetry": 0.0, "Vzz_axis": "along c (towards a neighbouring Mg)", "isotope": "69Ga", "quadrupole_coupling_size_MHz": 7.39, "highest_NQR_line_MHz": 3.7}, "Sn1": {"Vzz_1e21_V_per_m2": 2.99, "asymmetry": 0.0}, "Sn2": {"Vzz_1e21_V_per_m2": 3.12, "asymmetry": 0.0}}}, "ground_state": {"method": "r²SCAN", "program": "dft", "energy_above_hull_meV_per_atom": 178, "magnetic_order": "none"}, "notes_on_the_results": {"notes": ["By Löwdin's projections, Ga's p orbital along the axis of Vzz holds 0.75 electrons, and the two across it 0.58 each on average. These counts move charge from anions to cations, so they compare only between sites with like neighbours, and to about 0.03 electron. In our tests an imbalance of under 0.2 electron followed the gradient poorly.", "At Mg, Sn1 and Sn2, a coarser mesh of k-points may change the gradient by up to a quarter, or by 0.04 × 10²¹ V/m² where it is small."]}, "run_times": {"this_property": ["r²SCAN single point with electric field gradients (6 atoms, 2,700 k-points): 7 s on 16 vCPUs (AMD EPYC).", "r²SCAN single point with electric field gradients (6 atoms, 1,296 k-points): 22 s on 4 vCPUs (Intel Xeon).", "r²SCAN single point (6 atoms, 648 k-points): 17 s on 4 vCPUs (Intel Xeon).", "Together these used 4.5 vCPU-minutes."]}}